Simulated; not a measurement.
{"series": "Core levels after adsorption of Hhfac on the close-packed faces of bare metals", "what_changes": "the metal", "about": "These values are gathered from the members' own records, and the series may have further members that aren't given here. A pair of members is compared in the methods that have both. The methods disagree on it if two put it in opposite orders, each by more than any stated margin, and it's otherwise too close to tell if one is within that margin. Signs are counted likewise. A percentage is null where the mean size is within the margin. Agreement between methods doesn't show that they're right.", "quantities": [{"quantity": "O 1s binding energy from the Fermi level, in eV", "methods_and_checks": ["Plane-wave PAW DFT in VASP 6.6.1, as the difference of total energies with and without a core hole, corrected on a surface for the hole's periodic images. Each functional takes the same structure, which r²SCAN+rVV10 in our DFT code relaxed, mostly from a learned potential's proposal. Each element's binding energies are tied to one measured line, so the functionals' agreement on their size shows little, and it's their changes between members that test them. The runs have a frozen core, and on our test molecules r²SCAN's 2p shifts of Al, Si, P and S were on average 6 to 7% larger than all-electron PySCF's, by up to 0.6 eV, and some metals' were off by as large a share or more. A small shift whose initial- and final-state parts nearly cancel can be off by a larger one. A member with unlike atoms of an element gives the sort that its note names. Unless the quantity names an element, that atom can be of another element from one member to the next, as the one that binds comes first. Outside metals each face has its own zero, its vacuum level, so a change of binding energy between faces includes that of their potentials, and spectra wouldn't show it as it stands. Members can differ in their site and coverage, and their own records have the known errors."], "members": [{"member": "bare Al(111)", "note": "1s of O in Hhfac, bonded to C, and to Al of the surface; its sort is unchecked against measurements", "r²SCAN": 531.61, "RPBE": 531.51, "PBEsol": 531.7}, {"member": "bare Cu(111)", "note": "1s of O in Hhfac, bonded to H and C, and to Cu of the surface; its sort is unchecked against measurements", "r²SCAN": 532.33, "RPBE": 532.32, "PBEsol": 532.38}, {"member": "bare Mo(110)", "note": "1s of O in Hhfac, bonded to C, and to 2 Mo of the surface; its sort is unchecked against measurements", "r²SCAN": 531.39, "RPBE": 531.4, "PBEsol": 531.59}, {"member": "bare Ru(0001)", "note": "1s of O in Hhfac, bonded to C, and to Ru of the surface; its sort is unchecked against measurements", "r²SCAN": 530.46, "RPBE": 530.51, "PBEsol": 530.68}, {"member": "bare Rh(111)", "note": "1s of O in Hhfac, bonded to C, and to Rh of the surface; its sort is unchecked against measurements", "r²SCAN": 530.37, "RPBE": 530.41, "PBEsol": 530.58}, {"member": "bare Pd(111)", "note": "1s of O in Hhfac, bonded to C, and to Pd of the surface; its sort is unchecked against measurements", "r²SCAN": 530.26, "RPBE": 530.26, "PBEsol": 530.41}, {"member": "bare Ta(110)", "note": "1s of O in Hhfac, bonded to C, and to 2 Ta of the surface; its sort is unchecked against measurements", "r²SCAN": 531.91, "RPBE": 531.89, "PBEsol": 532.07}, {"member": "bare W(110)", "note": "1s of O in Hhfac, bonded to C, and to W of the surface; its sort is unchecked against measurements", "r²SCAN": 531.14, "RPBE": 531.17, "PBEsol": 531.34}, {"member": "bare Ir(111)", "note": "1s of O in Hhfac, bonded to C, and to Ir of the surface; its sort is unchecked against measurements", "r²SCAN": 530.38, "RPBE": 530.45, "PBEsol": 530.63}, {"member": "bare Pt(111)", "note": "1s of O in Hhfac, bonded to C, and to Pt of the surface; its sort is unchecked against measurements", "r²SCAN": 530.22, "RPBE": 530.26, "PBEsol": 530.42}]}, {"quantity": "shift from free Hhfac's O bonded to C, in eV", "methods_and_checks": ["Plane-wave PAW DFT in VASP 6.6.1, as the difference of total energies with and without a core hole, corrected on a surface for the hole's periodic images. Each functional takes the same structure, which r²SCAN+rVV10 in our DFT code relaxed, mostly from a learned potential's proposal. Each element's binding energies are tied to one measured line, so the functionals' agreement on their size shows little, and it's their changes between members that test them. The runs have a frozen core, and on our test molecules r²SCAN's 2p shifts of Al, Si, P and S were on average 6 to 7% larger than all-electron PySCF's, by up to 0.6 eV, and some metals' were off by as large a share or more. A small shift whose initial- and final-state parts nearly cancel can be off by a larger one. A member with unlike atoms of an element gives the sort that its note names. Unless the quantity names an element, that atom can be of another element from one member to the next, as the one that binds comes first. Outside metals each face has its own zero, its vacuum level, so a change of binding energy between faces includes that of their potentials, and spectra wouldn't show it as it stands. Members can differ in their site and coverage, and their own records have the known errors."], "members": [{"member": "bare Al(111)", "note": "1s of O in Hhfac, bonded to C, and to Al of the surface; counted from free Hhfac's O bonded to C; its sort is unchecked against measurements", "r²SCAN": -3.23, "RPBE": -3.23, "PBEsol": -3.14}, {"member": "bare Cu(111)", "note": "1s of O in Hhfac, bonded to C, and to Cu of the surface; counted from free Hhfac's O bonded to C; its sort is unchecked against measurements", "r²SCAN": -3.48, "RPBE": -3.53, "PBEsol": -3.33}, {"member": "bare Mo(110)", "note": "1s of O in Hhfac, bonded to C, and to 2 Mo of the surface; counted from free Hhfac's O bonded to C; its sort is unchecked against measurements", "RPBE": -2.86, "PBEsol": -2.61}, {"member": "bare Ru(0001)", "note": "1s of O in Hhfac, bonded to C, and to Ru of the surface; counted from free Hhfac's O bonded to C; its sort is unchecked against measurements", "RPBE": -3.32, "PBEsol": -3.09}, {"member": "bare Rh(111)", "note": "1s of O in Hhfac, bonded to C, and to Rh of the surface; counted from free Hhfac's O bonded to C; its sort is unchecked against measurements", "RPBE": -3.32, "PBEsol": -3.08}, {"member": "bare Pd(111)", "note": "1s of O in Hhfac, bonded to C, and to Pd of the surface; counted from free Hhfac's O bonded to C; its sort is unchecked against measurements", "RPBE": -3.36, "PBEsol": -3.14}, {"member": "bare Ta(110)", "note": "1s of O in Hhfac, bonded to C, and to 2 Ta of the surface; counted from free Hhfac's O bonded to C; its sort is unchecked against measurements", "RPBE": -2.14, "PBEsol": -1.99}, {"member": "bare W(110)", "note": "1s of O in Hhfac, bonded to C, and to W of the surface; counted from free Hhfac's O bonded to C; its sort is unchecked against measurements", "PBEsol": -2.68}, {"member": "bare Ir(111)", "note": "1s of O in Hhfac, bonded to C, and to Ir of the surface; counted from free Hhfac's O bonded to C; its sort is unchecked against measurements", "PBEsol": -2.67}, {"member": "bare Pt(111)", "note": "1s of O in Hhfac, bonded to C, and to Pt of the surface; counted from free Hhfac's O bonded to C; its sort is unchecked against measurements", "PBEsol": -2.69}]}, {"quantity": "C 1s binding energy from the Fermi level, in eV", "methods_and_checks": ["Plane-wave PAW DFT in VASP 6.6.1, as the difference of total energies with and without a core hole, corrected on a surface for the hole's periodic images. Each functional takes the same structure, which r²SCAN+rVV10 in our DFT code relaxed, mostly from a learned potential's proposal. Each element's binding energies are tied to one measured line, so the functionals' agreement on their size shows little, and it's their changes between members that test them. The runs have a frozen core, and on our test molecules r²SCAN's 2p shifts of Al, Si, P and S were on average 6 to 7% larger than all-electron PySCF's, by up to 0.6 eV, and some metals' were off by as large a share or more. A small shift whose initial- and final-state parts nearly cancel can be off by a larger one. A member with unlike atoms of an element gives the sort that its note names. Unless the quantity names an element, that atom can be of another element from one member to the next, as the one that binds comes first. Outside metals each face has its own zero, its vacuum level, so a change of binding energy between faces includes that of their potentials, and spectra wouldn't show it as it stands. Members can differ in their site and coverage, and their own records have the known errors."], "members": [{"member": "bare Al(111)", "note": "1s of C in Hhfac, bonded to 2 C and O, and to Al of the surface; its sort is unchecked against measurements", "r²SCAN": 286.18, "RPBE": 286.07, "PBEsol": 286.24}, {"member": "bare Cu(111)", "note": "1s of C in Hhfac, bonded to O and 2 C, and to Cu of the surface; the mean of 1 at 285.33 and 1 at 285.71 in r²SCAN; its sort is unchecked against measurements", "r²SCAN": 285.52, "RPBE": 285.49, "PBEsol": 285.62}, {"member": "bare Mo(110)", "note": "1s of C in Hhfac, bonded to O and 2 C, and to Mo of the surface; the mean of 1 at 285.44 and 1 at 286.04 in r²SCAN; its sort is unchecked against measurements", "r²SCAN": 285.74, "RPBE": 285.71, "PBEsol": 285.85}, {"member": "bare Ru(0001)", "note": "1s of C in Hhfac, bonded to O and 2 C, and to Ru of the surface; the mean of 1 at 285.23 and 1 at 285.85 in r²SCAN; its sort is unchecked against measurements", "r²SCAN": 285.54, "RPBE": 285.54, "PBEsol": 285.67}, {"member": "bare Rh(111)", "note": "1s of C in Hhfac, bonded to O and 2 C, and to Rh of the surface; the mean of 1 at 285.34 and 1 at 285.94 in r²SCAN; its sort is unchecked against measurements", "r²SCAN": 285.64, "RPBE": 285.63, "PBEsol": 285.75}, {"member": "bare Pd(111)", "note": "1s of C in Hhfac, bonded to O and 2 C, and to Pd of the surface; the mean of 1 at 285.61 and 1 at 285.93 in r²SCAN; its sort is unchecked against measurements", "r²SCAN": 285.77, "RPBE": 285.73, "PBEsol": 285.85}, {"member": "bare Ta(110)", "note": "1s of C in Hhfac, bonded to H and 2 C, and to 2 Ta of the surface; its sort is unchecked against measurements", "r²SCAN": 284.42, "RPBE": 284.46, "PBEsol": 284.59}, {"member": "bare W(110)", "note": "1s of C in Hhfac, bonded to O and 2 C, and to W of the surface; its sort is unchecked against measurements", "r²SCAN": 285.59, "RPBE": 285.57, "PBEsol": 285.72}, {"member": "bare Ir(111)", "note": "1s of C in Hhfac, bonded to O and 2 C, and to Ir of the surface; the mean of 1 at 285.35 and 1 at 286.00 in r²SCAN; its sort is unchecked against measurements", "r²SCAN": 285.68, "RPBE": 285.68, "PBEsol": 285.82}, {"member": "bare Pt(111)", "note": "1s of C in Hhfac, bonded to O and 2 C, and to Pt of the surface; the mean of 1 at 285.53 and 1 at 285.95 in r²SCAN; its sort is unchecked against measurements", "r²SCAN": 285.74, "RPBE": 285.7, "PBEsol": 285.83}]}, {"quantity": "shift from free Hhfac's C bonded to O and 2 C, in eV", "methods_and_checks": ["Plane-wave PAW DFT in VASP 6.6.1, as the difference of total energies with and without a core hole, corrected on a surface for the hole's periodic images. Each functional takes the same structure, which r²SCAN+rVV10 in our DFT code relaxed, mostly from a learned potential's proposal. Each element's binding energies are tied to one measured line, so the functionals' agreement on their size shows little, and it's their changes between members that test them. The runs have a frozen core, and on our test molecules r²SCAN's 2p shifts of Al, Si, P and S were on average 6 to 7% larger than all-electron PySCF's, by up to 0.6 eV, and some metals' were off by as large a share or more. A small shift whose initial- and final-state parts nearly cancel can be off by a larger one. A member with unlike atoms of an element gives the sort that its note names. Unless the quantity names an element, that atom can be of another element from one member to the next, as the one that binds comes first. Outside metals each face has its own zero, its vacuum level, so a change of binding energy between faces includes that of their potentials, and spectra wouldn't show it as it stands. Members can differ in their site and coverage, and their own records have the known errors."], "members": [{"member": "bare Al(111)", "note": "1s of C in Hhfac, bonded to 2 C and O, and to Al of the surface; counted from free Hhfac's C bonded to O and 2 C (the one at 294.33 eV in r²SCAN, 1.31, 1.36 and 1.52 Å from its heavy neighbours); its sort is unchecked against measurements", "r²SCAN": -4.08, "RPBE": -3.97, "PBEsol": -3.92}, {"member": "bare Cu(111)", "note": "1s of C in Hhfac, bonded to O and 2 C, and to Cu of the surface; the mean of 1 at -4.15 and 1 at -3.91 in r²SCAN; counted from free Hhfac's C bonded to O and 2 C (the one at 294.33 eV in r²SCAN, 1.31, 1.36 and 1.52 Å from its heavy neighbours) and free Hhfac's C bonded to O and 2 C (the one at 294.47 eV in r²SCAN, 1.23, 1.43 and 1.54 Å from its heavy neighbours); its sort is unchecked against measurements", "r²SCAN": -4.03, "RPBE": -3.96, "PBEsol": -3.77}, {"member": "bare Mo(110)", "note": "1s of C in Hhfac, bonded to O and 2 C, and to Mo of the surface; the mean of 1 at -4.39 and 1 at -3.65 in r²SCAN; counted from free Hhfac's C bonded to O and 2 C (the one at 294.47 eV in r²SCAN, 1.23, 1.43 and 1.54 Å from its heavy neighbours) and free Hhfac's C bonded to O and 2 C (the one at 294.33 eV in r²SCAN, 1.31, 1.36 and 1.52 Å from its heavy neighbours); its sort is unchecked against measurements", "r²SCAN": -4.02, "RPBE": -3.9, "PBEsol": -3.72}, {"member": "bare Ru(0001)", "note": "1s of C in Hhfac, bonded to O and 2 C, and to Ru of the surface; the mean of 1 at -4.19 and 1 at -3.43 in r²SCAN; counted from free Hhfac's C bonded to O and 2 C (the one at 294.47 eV in r²SCAN, 1.23, 1.43 and 1.54 Å from its heavy neighbours) and free Hhfac's C bonded to O and 2 C (the one at 294.33 eV in r²SCAN, 1.31, 1.36 and 1.52 Å from its heavy neighbours); its sort is unchecked against measurements", "r²SCAN": -3.81, "RPBE": -3.65, "PBEsol": -3.47}, {"member": "bare Rh(111)", "note": "1s of C in Hhfac, bonded to O and 2 C, and to Rh of the surface; the mean of 1 at -3.99 and 1 at -3.25 in r²SCAN; counted from free Hhfac's C bonded to O and 2 C (the one at 294.47 eV in r²SCAN, 1.23, 1.43 and 1.54 Å from its heavy neighbours) and free Hhfac's C bonded to O and 2 C (the one at 294.33 eV in r²SCAN, 1.31, 1.36 and 1.52 Å from its heavy neighbours); its sort is unchecked against measurements", "r²SCAN": -3.62, "RPBE": -3.46, "PBEsol": -3.27}, {"member": "bare Pd(111)", "note": "1s of C in Hhfac, bonded to O and 2 C, and to Pd of the surface; the mean of 1 at -3.58 and 1 at -3.12 in r²SCAN; counted from free Hhfac's C bonded to O and 2 C (the one at 294.47 eV in r²SCAN, 1.23, 1.43 and 1.54 Å from its heavy neighbours) and free Hhfac's C bonded to O and 2 C (the one at 294.33 eV in r²SCAN, 1.31, 1.36 and 1.52 Å from its heavy neighbours); its sort is unchecked against measurements", "r²SCAN": -3.35, "RPBE": -3.25, "PBEsol": -3.07}, {"member": "bare Ta(110)", "note": "1s of C in Hhfac, bonded to O and 2 C, and to Ta of the surface; counted from free Hhfac's C bonded to O and 2 C (the one at 294.33 eV in r²SCAN, 1.31, 1.36 and 1.52 Å from its heavy neighbours); its sort is unchecked against measurements. Of its like atoms that share a line, only the one with the hole gives the shift. They differ in the gas, so a step to another member can include a change of atom.", "r²SCAN": -3.56, "RPBE": -3.51}, {"member": "bare W(110)", "note": "1s of C in Hhfac, bonded to O and 2 C, and to W of the surface; counted from free Hhfac's C bonded to O and 2 C (the one at 294.47 eV in r²SCAN, 1.23, 1.43 and 1.54 Å from its heavy neighbours); its sort is unchecked against measurements. Of its like atoms that share a line, only the one with the hole gives the shift. They differ in the gas, so a step to another member can include a change of atom.", "r²SCAN": -3.96, "RPBE": -3.85, "PBEsol": -3.72}, {"member": "bare Ir(111)", "note": "1s of C in Hhfac, bonded to O and 2 C, and to Ir of the surface; the mean of 1 at -3.55 and 1 at -2.76 in r²SCAN; counted from free Hhfac's C bonded to O and 2 C (the one at 294.47 eV in r²SCAN, 1.23, 1.43 and 1.54 Å from its heavy neighbours) and free Hhfac's C bonded to O and 2 C (the one at 294.33 eV in r²SCAN, 1.31, 1.36 and 1.52 Å from its heavy neighbours); its sort is unchecked against measurements", "r²SCAN": -3.16, "RPBE": -3.02}, {"member": "bare Pt(111)", "note": "1s of C in Hhfac, bonded to O and 2 C, and to Pt of the surface; the mean of 1 at -3.15 and 1 at -2.59 in r²SCAN; counted from free Hhfac's C bonded to O and 2 C (the one at 294.47 eV in r²SCAN, 1.23, 1.43 and 1.54 Å from its heavy neighbours) and free Hhfac's C bonded to O and 2 C (the one at 294.33 eV in r²SCAN, 1.31, 1.36 and 1.52 Å from its heavy neighbours); its sort is unchecked against measurements", "r²SCAN": -2.87, "RPBE": -2.82, "PBEsol": -2.65}]}, {"quantity": "F 1s binding energy from the Fermi level, in eV", "methods_and_checks": ["Plane-wave PAW DFT in VASP 6.6.1, as the difference of total energies with and without a core hole, corrected on a surface for the hole's periodic images. Each functional takes the same structure, which r²SCAN+rVV10 in our DFT code relaxed, mostly from a learned potential's proposal. Each element's binding energies are tied to one measured line, so the functionals' agreement on their size shows little, and it's their changes between members that test them. The runs have a frozen core, and on our test molecules r²SCAN's 2p shifts of Al, Si, P and S were on average 6 to 7% larger than all-electron PySCF's, by up to 0.6 eV, and some metals' were off by as large a share or more. A small shift whose initial- and final-state parts nearly cancel can be off by a larger one. A member with unlike atoms of an element gives the sort that its note names. Unless the quantity names an element, that atom can be of another element from one member to the next, as the one that binds comes first. Outside metals each face has its own zero, its vacuum level, so a change of binding energy between faces includes that of their potentials, and spectra wouldn't show it as it stands. Members can differ in their site and coverage, and their own records have the known errors."], "members": [{"member": "bare Al(111)", "note": "1s of F in Hhfac, bonded to C; its own record has a doubt; its sort is unchecked against measurements. With a hole in every cell the work function is under 2 eV, so the species probably draws too many electrons.", "r²SCAN": 688.36, "RPBE": 688.24, "PBEsol": 688.31}, {"member": "bare Cu(111)", "note": "1s of F in Hhfac, bonded to C; its sort is unchecked against measurements", "r²SCAN": 687.34, "RPBE": 687.29, "PBEsol": 687.27}, {"member": "bare Mo(110)", "note": "1s of F in Hhfac, bonded to C; the mean of 3 at 687.69 and 3 at 687.59 in r²SCAN; its sort is unchecked against measurements", "r²SCAN": 687.64, "RPBE": 687.52, "PBEsol": 687.53}, {"member": "bare Ru(0001)", "note": "1s of F in Hhfac, bonded to C; the mean of 3 at 687.16 and 3 at 687.63 in r²SCAN; its sort is unchecked against measurements", "r²SCAN": 687.4, "RPBE": 687.3, "PBEsol": 687.28}, {"member": "bare Rh(111)", "note": "1s of F in Hhfac, bonded to C; its sort is unchecked against measurements", "r²SCAN": 686.98, "RPBE": 686.9, "PBEsol": 686.86}, {"member": "bare Pd(111)", "note": "1s of F in Hhfac, bonded to C; its sort is unchecked against measurements", "r²SCAN": 687.07, "RPBE": 686.99, "PBEsol": 686.95}, {"member": "bare Ta(110)", "note": "1s of F in Hhfac, bonded to C; its sort is unchecked against measurements", "r²SCAN": 687.72, "RPBE": 687.65, "PBEsol": 687.67}, {"member": "bare W(110)", "note": "1s of F in Hhfac, bonded to C, and to W of the surface; its sort is unchecked against measurements", "r²SCAN": 687.32, "RPBE": 687.2, "PBEsol": 687.26}, {"member": "bare Ir(111)", "note": "1s of F in Hhfac, bonded to C; its sort is unchecked against measurements", "r²SCAN": 686.89, "RPBE": 686.87, "PBEsol": 686.87}, {"member": "bare Pt(111)", "note": "1s of F in Hhfac, bonded to C; its sort is unchecked against measurements", "r²SCAN": 686.81, "RPBE": 686.77, "PBEsol": 686.75}], "agreement": {"margin": 0.1, "all methods": {"on_each_member's_sign": {"agree": 10, "disagree": 0}, "on_each_pair's_order": {"agree": 37, "disagree": 0, "too_close_to_tell": 8}}, "RPBE against r²SCAN": {"on_each_member's_sign": {"agree": 10, "disagree": 0}, "on_each_pair's_order": {"agree": 38, "disagree": 0, "too_close_to_tell": 7}, "mean_difference": -0.08, "mean_absolute_difference_as_percent_of_the_mean_size": 0.0, "mean_absolute_difference_in_changes_between_members_as_percent_of_their_mean_size": 7.9}, "PBEsol against r²SCAN": {"on_each_member's_sign": {"agree": 10, "disagree": 0}, "on_each_pair's_order": {"agree": 37, "disagree": 0, "too_close_to_tell": 8}, "mean_difference": -0.078, "mean_absolute_difference_as_percent_of_the_mean_size": 0.0, "mean_absolute_difference_in_changes_between_members_as_percent_of_their_mean_size": 7.9}}}, {"quantity": "shift from free Hhfac's F bonded to C, in eV", "methods_and_checks": ["Plane-wave PAW DFT in VASP 6.6.1, as the difference of total energies with and without a core hole, corrected on a surface for the hole's periodic images. Each functional takes the same structure, which r²SCAN+rVV10 in our DFT code relaxed, mostly from a learned potential's proposal. Each element's binding energies are tied to one measured line, so the functionals' agreement on their size shows little, and it's their changes between members that test them. The runs have a frozen core, and on our test molecules r²SCAN's 2p shifts of Al, Si, P and S were on average 6 to 7% larger than all-electron PySCF's, by up to 0.6 eV, and some metals' were off by as large a share or more. A small shift whose initial- and final-state parts nearly cancel can be off by a larger one. A member with unlike atoms of an element gives the sort that its note names. Unless the quantity names an element, that atom can be of another element from one member to the next, as the one that binds comes first. Outside metals each face has its own zero, its vacuum level, so a change of binding energy between faces includes that of their potentials, and spectra wouldn't show it as it stands. Members can differ in their site and coverage, and their own records have the known errors."], "members": [{"member": "bare Al(111)", "note": "1s of F in Hhfac, bonded to C; counted from free Hhfac's F bonded to C (the mean of 6 such atoms, at 694.49 eV in r²SCAN, which lie from 694.41 to 694.63); its own record has a doubt; its sort is unchecked against measurements. With a hole in every cell the work function is under 2 eV, so the species probably draws too many electrons.", "r²SCAN": -2.05, "RPBE": -2.05, "PBEsol": -2.04}, {"member": "bare Cu(111)", "note": "1s of F in Hhfac, bonded to C; counted from free Hhfac's F bonded to C (the mean of 6 such atoms, at 694.49 eV in r²SCAN, which lie from 694.41 to 694.63); its sort is unchecked against measurements", "r²SCAN": -2.3, "RPBE": -2.36, "PBEsol": -2.26}, {"member": "bare Mo(110)", "note": "1s of F in Hhfac, bonded to C; the mean of 3 at -2.09 and 3 at -2.34 in r²SCAN; counted from free Hhfac's F bonded to C (the mean of 3 such atoms, at 694.42 eV in r²SCAN) and free Hhfac's F bonded to C (the mean of 3 such atoms, at 694.56 eV in r²SCAN, which lie from 694.52 to 694.63); its sort is unchecked against measurements", "r²SCAN": -2.21, "RPBE": -2.29, "PBEsol": -2.18}, {"member": "bare Ru(0001)", "note": "1s of F in Hhfac, bonded to C; the mean of 3 at -2.21 and 3 at -1.88 in r²SCAN; counted from free Hhfac's F bonded to C (the mean of 3 such atoms, at 694.42 eV in r²SCAN) and free Hhfac's F bonded to C (the mean of 3 such atoms, at 694.56 eV in r²SCAN, which lie from 694.52 to 694.63); its sort is unchecked against measurements", "r²SCAN": -2.04, "RPBE": -2.09, "PBEsol": -1.99}, {"member": "bare Rh(111)", "note": "1s of F in Hhfac, bonded to C; counted from free Hhfac's F bonded to C (the mean of 6 such atoms, at 694.49 eV in r²SCAN, which lie from 694.41 to 694.63); its sort is unchecked against measurements", "r²SCAN": -2.38, "RPBE": -2.38, "PBEsol": -2.29}, {"member": "bare Pd(111)", "note": "1s of F in Hhfac, bonded to C; counted from free Hhfac's F bonded to C (the mean of 6 such atoms, at 694.49 eV in r²SCAN, which lie from 694.41 to 694.63); its sort is unchecked against measurements", "r²SCAN": -2.14, "RPBE": -2.19, "PBEsol": -2.1}, {"member": "bare Ta(110)", "note": "1s of F in Hhfac, bonded to C; counted from free Hhfac's F bonded to C (the mean of 6 such atoms, at 694.49 eV in r²SCAN, which lie from 694.41 to 694.63); its sort is unchecked against measurements", "r²SCAN": -1.88, "RPBE": -1.95, "PBEsol": -1.89}, {"member": "bare W(110)", "note": "1s of F in Hhfac, bonded to C, and to W of the surface; counted from free Hhfac's F bonded to C (the mean of 3 such atoms, at 694.56 eV in r²SCAN, which lie from 694.52 to 694.63); its sort is unchecked against measurements", "r²SCAN": -2.32, "RPBE": -2.45, "PBEsol": -2.35}, {"member": "bare Ir(111)", "note": "1s of F in Hhfac, bonded to C; counted from free Hhfac's F bonded to C (the mean of 6 such atoms, at 694.49 eV in r²SCAN, which lie from 694.41 to 694.63); its sort is unchecked against measurements", "r²SCAN": -2.03, "RPBE": -2.04, "PBEsol": -1.94}, {"member": "bare Pt(111)", "note": "1s of F in Hhfac, bonded to C; counted from free Hhfac's F bonded to C (the mean of 6 such atoms, at 694.49 eV in r²SCAN, which lie from 694.41 to 694.63); its sort is unchecked against measurements", "r²SCAN": -1.89, "RPBE": -1.95, "PBEsol": -1.86}], "agreement": {"margin": 0.1, "all methods": {"on_each_member's_sign": {"agree": 10, "disagree": 0}, "on_each_pair's_order": {"agree": 28, "disagree": 0, "too_close_to_tell": 17}}, "RPBE against r²SCAN": {"on_each_member's_sign": {"agree": 10, "disagree": 0}, "on_each_pair's_order": {"agree": 29, "disagree": 0, "too_close_to_tell": 16}, "mean_difference": -0.051, "mean_absolute_difference_as_percent_of_the_mean_size": 2.4, "mean_absolute_difference_in_changes_between_members_as_percent_of_their_mean_size": 21.9}, "PBEsol against r²SCAN": {"on_each_member's_sign": {"agree": 10, "disagree": 0}, "on_each_pair's_order": {"agree": 31, "disagree": 0, "too_close_to_tell": 14}, "mean_difference": 0.034, "mean_absolute_difference_as_percent_of_the_mean_size": 2.0, "mean_absolute_difference_in_changes_between_members_as_percent_of_their_mean_size": 21.4}}}, {"quantity": "shift from free Hhfac's O bonded to H and C, in eV", "methods_and_checks": ["Plane-wave PAW DFT in VASP 6.6.1, as the difference of total energies with and without a core hole, corrected on a surface for the hole's periodic images. Each functional takes the same structure, which r²SCAN+rVV10 in our DFT code relaxed, mostly from a learned potential's proposal. Each element's binding energies are tied to one measured line, so the functionals' agreement on their size shows little, and it's their changes between members that test them. The runs have a frozen core, and on our test molecules r²SCAN's 2p shifts of Al, Si, P and S were on average 6 to 7% larger than all-electron PySCF's, by up to 0.6 eV, and some metals' were off by as large a share or more. A small shift whose initial- and final-state parts nearly cancel can be off by a larger one. A member with unlike atoms of an element gives the sort that its note names. Unless the quantity names an element, that atom can be of another element from one member to the next, as the one that binds comes first. Outside metals each face has its own zero, its vacuum level, so a change of binding energy between faces includes that of their potentials, and spectra wouldn't show it as it stands. Members can differ in their site and coverage, and their own records have the known errors."], "members": [{"member": "bare Al(111)", "note": "1s of O in Hhfac, bonded to H and C, and to Al of the surface; counted from free Hhfac's O bonded to H and C; its sort is unchecked against measurements", "r²SCAN": -2.51, "RPBE": -2.52, "PBEsol": -2.45}, {"member": "bare Cu(111)", "note": "1s of O in Hhfac, bonded to H and C, and to Cu of the surface; counted from free Hhfac's O bonded to H and C; its sort is unchecked against measurements", "r²SCAN": -3.26, "RPBE": -3.28, "PBEsol": -3.1}, {"member": "bare Mo(110)", "note": "1s of O in Hhfac, bonded to H and C, and to 2 Mo of the surface; counted from free Hhfac's O bonded to H and C; its sort is unchecked against measurements", "r²SCAN": -1.87, "RPBE": -1.95, "PBEsol": -1.74}, {"member": "bare Ru(0001)", "note": "1s of O in Hhfac, bonded to H and C, and to Ru of the surface; counted from free Hhfac's O bonded to H and C; its sort is unchecked against measurements", "r²SCAN": -3.04, "RPBE": -3.02, "PBEsol": -2.83}, {"member": "bare Rh(111)", "note": "1s of O in Hhfac, bonded to H and C, and to Rh of the surface; counted from free Hhfac's O bonded to H and C; its sort is unchecked against measurements", "r²SCAN": -2.98, "PBEsol": -2.78}, {"member": "bare Pd(111)", "note": "1s of O in Hhfac, bonded to H and C; counted from free Hhfac's O bonded to H and C; its sort is unchecked against measurements", "r²SCAN": -2.97, "RPBE": -3.0}, {"member": "bare Ta(110)", "note": "1s of O in Hhfac, bonded to H and C, and to 2 Ta of the surface; counted from free Hhfac's O bonded to H and C; its sort is unchecked against measurements", "r²SCAN": -1.28, "RPBE": -1.39, "PBEsol": -1.25}, {"member": "bare W(110)", "note": "1s of O in Hhfac, bonded to H and C, and to W of the surface; counted from free Hhfac's O bonded to H and C; its sort is unchecked against measurements", "r²SCAN": -2.71, "RPBE": -2.74, "PBEsol": -2.58}, {"member": "bare Ir(111)", "note": "1s of O in Hhfac, bonded to H and C, and to Ir of the surface; counted from free Hhfac's O bonded to H and C; its sort is unchecked against measurements", "r²SCAN": -2.7, "RPBE": -2.7, "PBEsol": -2.52}, {"member": "bare Pt(111)", "note": "1s of O in Hhfac, bonded to H and C; counted from free Hhfac's O bonded to H and C; its sort is unchecked against measurements", "r²SCAN": -2.65, "RPBE": -2.7, "PBEsol": -2.56}]}, {"quantity": "shift from free Hhfac's C bonded to 3 F and C, in eV", "methods_and_checks": ["Plane-wave PAW DFT in VASP 6.6.1, as the difference of total energies with and without a core hole, corrected on a surface for the hole's periodic images. Each functional takes the same structure, which r²SCAN+rVV10 in our DFT code relaxed, mostly from a learned potential's proposal. Each element's binding energies are tied to one measured line, so the functionals' agreement on their size shows little, and it's their changes between members that test them. The runs have a frozen core, and on our test molecules r²SCAN's 2p shifts of Al, Si, P and S were on average 6 to 7% larger than all-electron PySCF's, by up to 0.6 eV, and some metals' were off by as large a share or more. A small shift whose initial- and final-state parts nearly cancel can be off by a larger one. A member with unlike atoms of an element gives the sort that its note names. Unless the quantity names an element, that atom can be of another element from one member to the next, as the one that binds comes first. Outside metals each face has its own zero, its vacuum level, so a change of binding energy between faces includes that of their potentials, and spectra wouldn't show it as it stands. Members can differ in their site and coverage, and their own records have the known errors."], "members": [{"member": "bare Al(111)", "note": "1s of C in Hhfac, bonded to 3 F and C; counted from free Hhfac's C bonded to 3 F and C (the one at 298.76 eV in r²SCAN, 1.32, 1.34, 1.35 and 1.54 Å from its heavy neighbours); its sort is unchecked against measurements. Of its like atoms that share a line, only the one with the hole gives the shift. They differ in the gas, so a step to another member can include a change of atom.", "r²SCAN": -2.57, "RPBE": -2.59, "PBEsol": -2.6}, {"member": "bare Cu(111)", "note": "1s of C in Hhfac, bonded to 3 F and C; counted from free Hhfac's C bonded to 3 F and C (the one at 299.11 eV in r²SCAN, 1.34, 1.34, 1.34 and 1.52 Å from its heavy neighbours); its sort is unchecked against measurements. Of its like atoms that share a line, only the one with the hole gives the shift. They differ in the gas, so a step to another member can include a change of atom.", "r²SCAN": -3.01, "RPBE": -3.05, "PBEsol": -2.92}, {"member": "bare Mo(110)", "note": "1s of C in Hhfac, bonded to 3 F and C; the mean of 1 at -2.55 and 1 at -2.53 in r²SCAN; counted from free Hhfac's C bonded to 3 F and C (the one at 298.76 eV in r²SCAN, 1.32, 1.34, 1.35 and 1.54 Å from its heavy neighbours) and free Hhfac's C bonded to 3 F and C (the one at 299.11 eV in r²SCAN, 1.34, 1.34, 1.34 and 1.52 Å from its heavy neighbours); its sort is unchecked against measurements", "r²SCAN": -2.54, "RPBE": -2.6, "PBEsol": -2.47}, {"member": "bare Ru(0001)", "note": "1s of C in Hhfac, bonded to 3 F and C; the mean of 1 at -2.60 and 1 at -2.41 in r²SCAN; counted from free Hhfac's C bonded to 3 F and C (the one at 298.76 eV in r²SCAN, 1.32, 1.34, 1.35 and 1.54 Å from its heavy neighbours) and free Hhfac's C bonded to 3 F and C (the one at 299.11 eV in r²SCAN, 1.34, 1.34, 1.34 and 1.52 Å from its heavy neighbours); its sort is unchecked against measurements", "r²SCAN": -2.51, "RPBE": -2.52, "PBEsol": -2.41}, {"member": "bare Rh(111)", "note": "1s of C in Hhfac, bonded to 3 F and C; the mean of 1 at -2.53 and 1 at -2.38 in r²SCAN; counted from free Hhfac's C bonded to 3 F and C (the one at 298.76 eV in r²SCAN, 1.32, 1.34, 1.35 and 1.54 Å from its heavy neighbours) and free Hhfac's C bonded to 3 F and C (the one at 299.11 eV in r²SCAN, 1.34, 1.34, 1.34 and 1.52 Å from its heavy neighbours); its sort is unchecked against measurements", "r²SCAN": -2.46, "RPBE": -2.45, "PBEsol": -2.34}, {"member": "bare Pd(111)", "note": "1s of C in Hhfac, bonded to 3 F and C; counted from free Hhfac's C bonded to 3 F and C (the one at 298.76 eV in r²SCAN, 1.32, 1.34, 1.35 and 1.54 Å from its heavy neighbours); its sort is unchecked against measurements. Of its like atoms that share a line, only the one with the hole gives the shift. They differ in the gas, so a step to another member can include a change of atom.", "r²SCAN": -2.31, "RPBE": -2.33, "PBEsol": -2.23}, {"member": "bare Ta(110)", "note": "1s of C in Hhfac, bonded to 3 F and C; counted from free Hhfac's C bonded to 3 F and C (the one at 298.76 eV in r²SCAN, 1.32, 1.34, 1.35 and 1.54 Å from its heavy neighbours); its sort is unchecked against measurements. Of its like atoms that share a line, only the one with the hole gives the shift. They differ in the gas, so a step to another member can include a change of atom.", "r²SCAN": -2.24, "RPBE": -2.29, "PBEsol": -2.24}, {"member": "bare W(110)", "note": "1s of C in Hhfac, bonded to 3 F and C; the mean of 1 at -2.43 and 1 at -2.48 in r²SCAN; counted from free Hhfac's C bonded to 3 F and C (the one at 298.76 eV in r²SCAN, 1.32, 1.34, 1.35 and 1.54 Å from its heavy neighbours) and free Hhfac's C bonded to 3 F and C (the one at 299.11 eV in r²SCAN, 1.34, 1.34, 1.34 and 1.52 Å from its heavy neighbours); its sort is unchecked against measurements", "r²SCAN": -2.45, "RPBE": -2.52, "PBEsol": -2.45}, {"member": "bare Ir(111)", "note": "1s of C in Hhfac, bonded to 3 F and C; the mean of 1 at -2.27 and 1 at -2.10 in r²SCAN; counted from free Hhfac's C bonded to 3 F and C (the one at 298.76 eV in r²SCAN, 1.32, 1.34, 1.35 and 1.54 Å from its heavy neighbours) and free Hhfac's C bonded to 3 F and C (the one at 299.11 eV in r²SCAN, 1.34, 1.34, 1.34 and 1.52 Å from its heavy neighbours); its sort is unchecked against measurements", "r²SCAN": -2.18, "RPBE": -2.18, "PBEsol": -2.07}, {"member": "bare Pt(111)", "note": "1s of C in Hhfac, bonded to 3 F and C; the mean of 1 at -2.08 and 1 at -1.94 in r²SCAN; counted from free Hhfac's C bonded to 3 F and C (the one at 298.76 eV in r²SCAN, 1.32, 1.34, 1.35 and 1.54 Å from its heavy neighbours) and free Hhfac's C bonded to 3 F and C (the one at 299.11 eV in r²SCAN, 1.34, 1.34, 1.34 and 1.52 Å from its heavy neighbours); its sort is unchecked against measurements", "r²SCAN": -2.01, "RPBE": -2.06, "PBEsol": -1.95}], "agreement": {"margin": 0.1, "all methods": {"on_each_member's_sign": {"agree": 10, "disagree": 0}, "on_each_pair's_order": {"agree": 33, "disagree": 0, "too_close_to_tell": 12}}, "RPBE against r²SCAN": {"on_each_member's_sign": {"agree": 10, "disagree": 0}, "on_each_pair's_order": {"agree": 34, "disagree": 0, "too_close_to_tell": 11}, "mean_difference": -0.031, "mean_absolute_difference_as_percent_of_the_mean_size": 1.4, "mean_absolute_difference_in_changes_between_members_as_percent_of_their_mean_size": 10.5}, "PBEsol against r²SCAN": {"on_each_member's_sign": {"agree": 10, "disagree": 0}, "on_each_pair's_order": {"agree": 34, "disagree": 0, "too_close_to_tell": 11}, "mean_difference": 0.06, "mean_absolute_difference_as_percent_of_the_mean_size": 2.7, "mean_absolute_difference_in_changes_between_members_as_percent_of_their_mean_size": 19.7}}}, {"quantity": "shift from free Hhfac's C bonded to H and 2 C, in eV", "methods_and_checks": ["Plane-wave PAW DFT in VASP 6.6.1, as the difference of total energies with and without a core hole, corrected on a surface for the hole's periodic images. Each functional takes the same structure, which r²SCAN+rVV10 in our DFT code relaxed, mostly from a learned potential's proposal. Each element's binding energies are tied to one measured line, so the functionals' agreement on their size shows little, and it's their changes between members that test them. The runs have a frozen core, and on our test molecules r²SCAN's 2p shifts of Al, Si, P and S were on average 6 to 7% larger than all-electron PySCF's, by up to 0.6 eV, and some metals' were off by as large a share or more. A small shift whose initial- and final-state parts nearly cancel can be off by a larger one. A member with unlike atoms of an element gives the sort that its note names. Unless the quantity names an element, that atom can be of another element from one member to the next, as the one that binds comes first. Outside metals each face has its own zero, its vacuum level, so a change of binding energy between faces includes that of their potentials, and spectra wouldn't show it as it stands. Members can differ in their site and coverage, and their own records have the known errors."], "members": [{"member": "bare Al(111)", "note": "1s of C in Hhfac, bonded to H and 2 C; counted from free Hhfac's C bonded to H and 2 C; its sort is unchecked against measurements", "r²SCAN": -3.17, "RPBE": -3.16, "PBEsol": -3.12}, {"member": "bare Cu(111)", "note": "1s of C in Hhfac, bonded to H and 2 C, and to Cu of the surface; counted from free Hhfac's C bonded to H and 2 C; its sort is unchecked against measurements", "r²SCAN": -2.72, "RPBE": -2.76, "PBEsol": -2.59}, {"member": "bare Mo(110)", "note": "1s of C in Hhfac, bonded to H and 2 C, and to 2 Mo of the surface; counted from free Hhfac's C bonded to H and 2 C; its sort is unchecked against measurements", "r²SCAN": -2.67, "RPBE": -2.62, "PBEsol": -2.43}, {"member": "bare Ru(0001)", "note": "1s of C in Hhfac, bonded to H and 2 C, and to Ru of the surface; counted from free Hhfac's C bonded to H and 2 C; its sort is unchecked against measurements", "r²SCAN": -2.4, "RPBE": -2.35, "PBEsol": -2.17}, {"member": "bare Rh(111)", "note": "1s of C in Hhfac, bonded to H and 2 C, and to Rh of the surface; counted from free Hhfac's C bonded to H and 2 C; its sort is unchecked against measurements", "r²SCAN": -2.3, "RPBE": -2.24, "PBEsol": -2.06}, {"member": "bare Pd(111)", "note": "1s of C in Hhfac, bonded to H and 2 C, and to Pd of the surface; counted from free Hhfac's C bonded to H and 2 C; its sort is unchecked against measurements", "r²SCAN": -2.23, "RPBE": -2.21, "PBEsol": -2.03}, {"member": "bare Ta(110)", "note": "1s of C in Hhfac, bonded to H and 2 C, and to 2 Ta of the surface; counted from free Hhfac's C bonded to H and 2 C; its sort is unchecked against measurements", "r²SCAN": -2.48, "RPBE": -2.45, "PBEsol": -2.33}, {"member": "bare W(110)", "note": "1s of C in Hhfac, bonded to H and 2 C, and to 2 W of the surface; counted from free Hhfac's C bonded to H and 2 C; its sort is unchecked against measurements", "r²SCAN": -2.38, "RPBE": -2.38, "PBEsol": -2.25}, {"member": "bare Ir(111)", "note": "1s of C in Hhfac, bonded to H and 2 C, and to Ir of the surface; counted from free Hhfac's C bonded to H and 2 C; its sort is unchecked against measurements", "r²SCAN": -1.87, "RPBE": -1.84, "PBEsol": -1.68}, {"member": "bare Pt(111)", "note": "1s of C in Hhfac, bonded to H and 2 C, and to Pt of the surface; counted from free Hhfac's C bonded to H and 2 C; its sort is unchecked against measurements", "r²SCAN": -1.73, "RPBE": -1.75, "PBEsol": -1.59}], "agreement": {"margin": 0.1, "all methods": {"on_each_member's_sign": {"agree": 10, "disagree": 0}, "on_each_pair's_order": {"agree": 36, "disagree": 0, "too_close_to_tell": 9}}, "RPBE against r²SCAN": {"on_each_member's_sign": {"agree": 10, "disagree": 0}, "on_each_pair's_order": {"agree": 37, "disagree": 0, "too_close_to_tell": 8}, "mean_difference": 0.019, "mean_absolute_difference_as_percent_of_the_mean_size": 1.3, "mean_absolute_difference_in_changes_between_members_as_percent_of_their_mean_size": 7.9}, "PBEsol against r²SCAN": {"on_each_member's_sign": {"agree": 10, "disagree": 0}, "on_each_pair's_order": {"agree": 36, "disagree": 0, "too_close_to_tell": 9}, "mean_difference": 0.17, "mean_absolute_difference_as_percent_of_the_mean_size": 7.1, "mean_absolute_difference_in_changes_between_members_as_percent_of_their_mean_size": 14.8}}}, {"quantity": "shift from the substrate's own line, of a surface atom that the species has changed, in eV", "methods_and_checks": ["Plane-wave PAW DFT in VASP 6.6.1, as the difference of total energies with and without a core hole, corrected on a surface for the hole's periodic images. Each functional takes the same structure, which r²SCAN+rVV10 in our DFT code relaxed, mostly from a learned potential's proposal. Each element's binding energies are tied to one measured line, so the functionals' agreement on their size shows little, and it's their changes between members that test them. The runs have a frozen core, and on our test molecules r²SCAN's 2p shifts of Al, Si, P and S were on average 6 to 7% larger than all-electron PySCF's, by up to 0.6 eV, and some metals' were off by as large a share or more. A small shift whose initial- and final-state parts nearly cancel can be off by a larger one. A member with unlike atoms of an element gives the sort that its note names. Unless the quantity names an element, that atom can be of another element from one member to the next, as the one that binds comes first. Outside metals each face has its own zero, its vacuum level, so a change of binding energy between faces includes that of their potentials, and spectra wouldn't show it as it stands. Members can differ in their site and coverage, and their own records have the known errors."], "members": [{"member": "bare Al(111)", "note": "2p3/2 of surface Al bonded to 9 Al, and to O of the species; its sort is unchecked against measurements", "r²SCAN": 0.31, "RPBE": 0.34, "PBEsol": 0.33}, {"member": "bare Cu(111)", "note": "2p3/2 of surface Cu bonded to 9 Cu, and to C of the species; its sort is unchecked against measurements", "r²SCAN": 0.02, "RPBE": 0.03, "PBEsol": 0.04}, {"member": "bare Mo(110)", "note": "3d5/2 of surface Mo bonded to 10 Mo, and to O of the species; its sort is unchecked against measurements", "r²SCAN": -0.15, "RPBE": -0.18, "PBEsol": -0.17}, {"member": "bare Ru(0001)", "note": "3d5/2 of surface Ru bonded to 9 Ru, and to O of the species; its sort is unchecked against measurements", "r²SCAN": -0.27, "RPBE": -0.27, "PBEsol": -0.23}, {"member": "bare Rh(111)", "note": "3d5/2 of surface Rh bonded to 9 Rh, and to O of the species; its sort is unchecked against measurements", "r²SCAN": -0.38, "RPBE": -0.4, "PBEsol": -0.38}, {"member": "bare Pd(111)", "note": "3d5/2 of surface Pd bonded to 9 Pd, and to C of the species; its sort is unchecked against measurements", "r²SCAN": 0.64, "RPBE": 0.55, "PBEsol": 0.51}, {"member": "bare Ta(110)", "note": "4f7/2 of surface Ta bonded to 10 Ta, and to O of the species; the mean of 1 at 0.50 and 1 at 0.95 in r²SCAN; its sort is unchecked against measurements", "r²SCAN": 0.72, "RPBE": 0.68, "PBEsol": 0.68}, {"member": "bare W(110)", "note": "4f7/2 of surface W bonded to 10 W, and to O of the species; its sort is unchecked against measurements", "r²SCAN": -0.01, "RPBE": 0.0, "PBEsol": 0.01}, {"member": "bare Ir(111)", "note": "4f7/2 of surface Ir bonded to 9 Ir, and to O of the species; its sort is unchecked against measurements", "r²SCAN": -0.36, "RPBE": -0.37, "PBEsol": -0.34}, {"member": "bare Pt(111)", "note": "4f7/2 of surface Pt bonded to 9 Pt, and to O of the species; its sort is unchecked against measurements", "r²SCAN": 0.23, "RPBE": 0.18, "PBEsol": 0.17}], "agreement": {"margin": 0.1, "all methods": {"on_each_member's_sign": {"agree": 8, "disagree": 0, "too_close_to_tell": 2}, "on_each_pair's_order": {"agree": 39, "disagree": 0, "too_close_to_tell": 6}}, "RPBE against r²SCAN": {"on_each_member's_sign": {"agree": 8, "disagree": 0, "too_close_to_tell": 2}, "on_each_pair's_order": {"agree": 39, "disagree": 0, "too_close_to_tell": 6}, "mean_difference": -0.019, "mean_absolute_difference_as_percent_of_the_mean_size": 9.4, "mean_absolute_difference_in_changes_between_members_as_percent_of_their_mean_size": 8.8}, "PBEsol against r²SCAN": {"on_each_member's_sign": {"agree": 8, "disagree": 0, "too_close_to_tell": 2}, "on_each_pair's_order": {"agree": 39, "disagree": 0, "too_close_to_tell": 6}, "mean_difference": -0.013, "mean_absolute_difference_as_percent_of_the_mean_size": 12.0, "mean_absolute_difference_in_changes_between_members_as_percent_of_their_mean_size": 12.1}}}]}